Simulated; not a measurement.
{"formula": "CaAlNbO5", "space_group": "C2/c", "property": "electric field gradients and quadrupole couplings", "method": {"name": "r²SCAN", "program": "dft", "known_error": "In our tests on 74 crystals, 83 quadrupole couplings of various elements lay typically 10% from the measured ones, and within 25% four times in five, though small ones can be far off."}, "notes": ["The gradients are for atoms at rest. Vzz is the tensor's principal value of largest size. A coupling is the size of eQVzz/h, for the isotope's tabulated quadrupole moment Q (Stone, IAEA, INDC(NDS)-0833, 2021). A site's number counts its element's sites in the structure's order.", "The remaining notes are on the crystal's structure and ground state.", "In a wide-gap oxide of Ti, V, Nb, Ta, Mo or W, the gap in r²SCAN is typically 0 to 15% below the measured edge of absorption, by our tests."], "structure": {"cell": {"a": 6.711, "b": 8.946, "c": 7.366, "beta": 114.4}, "sites": [["Ca", "4e", 0, 0.3324, 0.25], ["Al", "4e", 0, 0.6838, 0.25], ["Nb", "4a", 0, 0, 0], ["O", "4e", 0, 0.0742, 0.25], ["O", "8f", 0.1047, 0.2041, 0.6131], ["O", "8f", 0.1912, 0.4417, 0.9133]], "relaxed_in": "r²SCAN", "starting_structure": "a calculated one from the Alexandria database"}, "values": {"sites": {"Ca": {"Vzz_1e21_V_per_m2": 5.68, "asymmetry": 0.28, "isotope": "43Ca", "quadrupole_coupling_size_MHz": 5.6, "highest_NQR_line_MHz": 1.19}, "Al": {"Vzz_1e21_V_per_m2": 0.93, "asymmetry": 0.64, "Vzz_axis": "at 47° to its shortest bond (to O)", "isotope": "27Al", "quadrupole_coupling_size_MHz": 3.3, "highest_NQR_line_MHz": 0.928}, "Nb": {"Vzz_1e21_V_per_m2": 5.21, "asymmetry": 0.24, "isotope": "93Nb", "quadrupole_coupling_size_MHz": 40.3, "highest_NQR_line_MHz": 6.69}, "O1": {"Vzz_1e21_V_per_m2": -1.64, "asymmetry": 0.24, "isotope": "17O", "quadrupole_coupling_size_MHz": 1.01, "highest_NQR_line_MHz": 0.3}, "O2": {"Vzz_1e21_V_per_m2": 1.78, "asymmetry": 0.4, "isotope": "17O", "quadrupole_coupling_size_MHz": 1.1, "highest_NQR_line_MHz": 0.321}, "O3": {"Vzz_1e21_V_per_m2": 1.49, "asymmetry": 0.57, "isotope": "17O", "quadrupole_coupling_size_MHz": 0.923, "highest_NQR_line_MHz": 0.262}}}, "ground_state": {"method": "r²SCAN", "program": "dft", "energy_above_hull_meV_per_atom": 23, "magnetic_order": "none"}, "notes_on_the_results": {"notes": ["By Löwdin's projections, Al's p orbital along the axis of Vzz holds 0.40 electrons, and the two across it 0.43 each on average. These counts move charge from anions to cations, so they compare only between sites with like neighbours, and to about 0.03 electron. In our tests an imbalance of under 0.2 electron followed the gradient poorly."]}, "run_times": {"this_property": ["r²SCAN single point with electric field gradients (16 atoms, 245 k-points): 8 s on 16 vCPUs (AMD EPYC).", "r²SCAN single point (16 atoms, 245 k-points): 9 s on 16 vCPUs (AMD EPYC).", "Together these used 4.5 vCPU-minutes."]}}